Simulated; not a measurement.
{"formula": "Ca5Pd4Pt", "space_group": "P4/mmm", "property": "relaxed structure and formation energy", "method": {"name": "r²SCAN", "program": "our DFT code", "known_error": "On alloys and other crystals with few anions or none in our tests, it missed measured formation enthalpies by 0.05 eV per atom and volumes by 1.5% on average. Its competing phases and elements may have used any of our builds. Put on one zero, their energies agreed within 0.13 meV per atom in nine of ten, but about one magnetic run in fifty ended in another state."}, "notes": ["A learned potential took the relaxation's first steps, and DFT finished it. No distortion of lower symmetry was looked for, except any that an order of spins or orbitals brings, so the crystal may be unstable against one.", "The values with spin–orbit coupling rest on a further run, with no atom moved. All the others leave it out. In our tests on six compounds, our DFT code and VASP differed by 0.01 eV per atom on average in the coupling's effect on the formation energy.", "The hull is built from a list of measured and predicted phases of these elements, in the same method. Most of those were relaxed by a learned potential and then loosely by DFT, which in a few left the potential's cell as it was.", "In our tests the cohesive energies of 22 transition metals missed by 0.4 eV per atom on average, and a compound carries its elements' errors in proportion.", "The states at the Fermi level are averaged over about 0.1 eV.", "A label such as Ca1 counts that element's sites, in the structure's order.", "The formation energy is relative to fcc Ca, fcc Pd (ferromagnetic in r²SCAN, unlike the real metal; the moments lower that metal by about 10 meV per Pd atom) and fcc Pt.", "Our list of phases has no other structure of this formula, so none was compared."], "structure": {"cell": {"a": 3.499, "c": 17.449}, "sites": [["Ca", "1a", 0, 0, 0], ["Ca", "2g", 0, 0, 0.2011], ["Ca", "2g", 0, 0, 0.4031], ["Pd", "2h", 0.5, 0.5, 0.1005], ["Pd", "2h", 0.5, 0.5, 0.3011], ["Pt", "1d", 0.5, 0.5, 0.5]], "relaxed_in": "r²SCAN", "before_relaxation": {"source": "a calculated one from the Alexandria database", "space_group": "P4/mmm", "cell": {"a": 3.538, "c": 17.524}, "sites": [["Ca", "1a", 0, 0, 0], ["Ca", "2g", 0, 0, 0.2011], ["Ca", "2g", 0, 0, 0.4035], ["Pd", "2h", 0.5, 0.5, 0.1005], ["Pd", "2h", 0.5, 0.5, 0.3011], ["Pt", "1d", 0.5, 0.5, 0.5]]}}, "values": {"formation_energy_eV_per_atom": -0.718, "energy_above_hull_meV_per_atom": 19, "cohesive_energy_eV_per_atom": 3.97, "band_gap_eV": 0.0, "states_at_fermi_level_per_eV_per_atom": 0.27, "unenhanced_sommerfeld_coefficient_mJ_per_K2_per_mol_of_atoms": 0.64, "density_g_per_cm3": 6.38, "volume_Å3_per_atom": 21.36, "magnetic_order": "none", "formation_energy_with_spin_orbit_eV_per_atom": -0.699, "band_gap_with_spin_orbit_eV": 0.0, "states_at_fermi_level_with_spin_orbit_per_eV_per_atom": 0.29, "dimensions_of_bonding": 3, "is_polar": false, "nearest_neighbours_Å": {"Ca–Pt": 3.0, "Ca–Pd": 3.03}, "neighbours": {"Ca1": "8 Pd at 3.03 Å and 6 Ca (4 at 3.50 and 2 at 3.51 Å)", "Ca2": "8 Pd at 3.03 Å and 6 Ca (4 at 3.50, 1 at 3.51 and 1 at 3.53 Å)", "Ca3": "4 Pt at 3.00 Å, 4 Pd at 3.05 Å and 6 Ca (1 at 3.38, 4 at 3.50 and 1 at 3.53 Å)", "Pd1": "8 Ca at 3.03 Å and 6 Pd (5 at 3.50 and 1 at 3.51 Å)", "Pd2": "8 Ca (4 at 3.03 and 4 at 3.05 Å), 1 Pt at 3.47 Å and 5 Pd at 3.50 Å", "Pt": "8 Ca at 3.00 Å, 2 Pd at 3.47 Å and 4 Pt at 3.50 Å"}, "lowest_mixture_of_other_formulas": [{"formula": "CaPd", "space_group": "Cmcm", "share_of_atoms": 0.6, "formation_energy_eV_per_atom": -0.67, "structure_is_by_analogy": true}, {"formula": "Ca3Pt2", "space_group": "R-3", "share_of_atoms": 0.25, "formation_energy_eV_per_atom": -0.911, "structure_is_from": "the Materials Project"}, {"formula": "CaPd2", "space_group": "Fd-3m", "share_of_atoms": 0.15, "formation_energy_eV_per_atom": -0.716, "structure_is_from": "the Materials Project"}], "energy_above_that_mixture_meV_per_atom": 19}, "notes_on_the_results": {"notes": ["The relaxed crystal is itself among the listed phases, one from Alexandria.", "No lower state came from starting with parallel spins.", "Its electrons could fill whole bands, but these overlap the next by at least 0.92 eV."]}, "run_times": {"relaxation_and_ground_state": ["The learned potential PET-MAD, first guess at the structure, which DFT may not use (10 atoms): 15 s on 4 vCPUs (Intel Xeon).", "Our DFT code, r²SCAN single point, 5 runs (10 atoms): from 15 s (144 k-points, light settings) to 28 s (392 k-points) on 4 vCPUs (AMD EPYC), summing to 95 s.", "Our DFT code, r²SCAN relaxation (10 atoms, 256 k-points, 4 steps): 9 s on 16 vCPUs (AMD EPYC).", "Our DFT code, r²SCAN single point with band energies (10 atoms, 256 k-points, bands at 130 k-points): 14 s on 16 vCPUs (AMD EPYC).", "Our DFT code, r²SCAN single point with density of states (10 atoms, 98 k-points, 784-point k-mesh for the density of states): 33 s on 4 vCPUs (AMD EPYC).", "Our DFT code, r²SCAN+SOC single point with density of states (10 atoms, 98 k-points, 784-point k-mesh for the density of states): 34 s on 16 vCPUs (AMD EPYC).", "Together these used 25 vCPU-minutes."]}}